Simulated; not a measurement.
{"formula": "PbHgF6", "space_group": "R-3", "property": "spin–orbit splittings at the band edges", "method": {"name": "r²SCAN with spin–orbit coupling", "program": "dft", "known_error": "In our tests on 11 semiconductors with no atom heavier than tellurium, r²SCAN's split-off energies were typically 5% under the measured ones (in Carrier and Wei, arXiv:cond-mat/0403409), while its gaps are usually too narrow, and its spin splittings have had only one test against measurement (Sakano et al., arXiv:1205.3005)."}, "notes": ["The bands, and so the gap, were made self-consistent with spin–orbit coupling, with no atom moved.", "The crystal has an inversion, which with time reversal keeps every level twofold, so no band's spins are split.", "The remaining notes are on the crystal's structure and ground state.", "The gap of a halide in r²SCAN is typically 25 to 35% too narrow, by our tests.", "With spin–orbit coupling a gap in r²SCAN is usually too narrow, so it needn't be nearer the real one than the gap without."], "structure": {"cell": {"a": 5.298, "c": 15.793}, "sites": [["Pb", "3a", 0, 0, 0], ["Hg", "3b", 0, 0, 0.5], ["F", "18f", 0.0002, 0.3171, 0.9223]], "relaxed_in": "r²SCAN", "starting_structure": "a calculated one from the Materials Project"}, "values": {"r²SCAN_gap_without_the_coupling_eV": 1.9, "r²SCAN_gap_with_the_coupling_eV": 1.78, "valence_top_at": "Γ", "conduction_bottom_at": "Γ", "valence_spin_splitting_meV": 0, "valence_spin_splitting_coefficient_α_eV_Å": 0, "conduction_spin_splitting_meV": 0, "conduction_spin_splitting_coefficient_α_eV_Å": 0}, "ground_state": {"method": "r²SCAN", "program": "dft", "energy_above_hull_meV_per_atom": 0, "magnetic_order": "none"}, "notes_on_the_results": {"notes": ["Without the coupling, neither edge is a threefold level that lies clear of the other bands, so no split-off energy is given."]}, "run_times": {"this_property": ["r²SCAN+SOC single point with band energies (8 atoms, 81 k-points, with a search for the band edges over many further k-points): 5 s on 16 vCPUs (AMD EPYC)."]}}